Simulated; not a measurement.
{"formula": "BaNiZn", "space_group": "Pnma", "property": "optical response and colour of a metal", "method": {"name": "r²SCAN", "program": "dft", "known_error": "In our tests on 21 metals, its reflectance near 633 nm missed the measured one by 4 percentage points in the median, but by 19 to 28 in copper, TiN and AuAl₂, and in an earlier test by 38 in VN."}, "notes": ["The spectrum is that of independent particles, without local fields or spin–orbit coupling. The free electrons' damping isn't calculated, but taken as 0.1 eV. The transitions between bands are smeared by 0.1 eV, and their lifetimes, which would smooth peaks and dips, are left out.", "A reflectance is a flat surface's at normal incidence, and the colour is that of its mirror reflection in daylight. They and ε are means over polarisations. The film is free-standing and has that mean ε, and the sunlight is AM1.5G. The sphere is far smaller than the wavelength, and a value for a range is a mean over photon energy.", "The lowest plasmon is taken as the first energy at which ε₁ rises through zero with an ε₂ under 2, or under 5 if that zero is sharp. The strongest peak of energy loss can lie far higher."], "caution": "The crystal's structure or ground state is in some doubt; see the notes after the results.", "values": {"unscreened_plasma_energy_of_free_electrons_eV": 2.46, "least_unscreened_plasma_energy_over_polarisations_eV": 1.82, "polarisation_of_plasmon_and_onset": "along b", "lowest_plasmon_eV": 6.93, "interband_onset_eV": null, "reflectance_percent": {"450 nm": 47, "550 nm": 50, "633 nm": 54, "650 nm": 54}, "permittivity_at_633_nm": {"ε1": -4.0, "ε2": 13}, "interband_ε2": {"0.5 eV": 72, "0.75 eV": 36, "1 eV": 25, "1.25 eV": 18, "1.5 eV": 17, "2 eV": 12, "3 eV": 7.7, "5 eV": 3.6}, "plasmonic_quality_−ε1/ε2_at_633_nm": 0.3, "colour_CIELAB": {"L*": 76, "a*": 1, "b*": 4, "C*": 4}, "sunlight_absorbed_by_an_opaque_piece_percent": 45, "daylight_through_a_10_nm_film_percent": 38, "width_of_hyperbolic_range_eV": 0.0, "absorption_of_a_small_sphere_in_water_um2_per_um3": {"400 to 700 nm": 25, "700 to 1350 nm": 6.8}, "mean_interband_ε2_from_800_to_2500_nm": 30}, "structure": {"cell": {"a": 8.251, "b": 4.193, "c": 9.249}, "sites": [["Ba", "4c", 0.0069, 0.25, 0.2092], ["Ni", "4c", 0.4143, 0.25, 0.9868], ["Zn", "4c", 0.2035, 0.25, 0.5439]], "relaxed_in": "r²SCAN", "starting_structure": "a guess, made by putting other elements into a known structure and scaling its cell"}, "ground_state": {"method": "r²SCAN", "program": "dft", "energy_above_hull_meV_per_atom": 102, "magnetic_order": "none"}, "notes_on_the_results": {"notes": ["The free electrons' plasma energy is 2.46 eV (1.8 along a, 3.2 along b and 2.2 along c). The plasmon is given for light polarised along b, where the crystal conducts best. That polarisation's ε₁ first rises through zero at 0.25 eV, but with an ε₂ of 179 that is too damped to count as a plasmon. The lowest zero that is sharp, or has little loss, is the plasmon at 6.93 eV. By axis, the lowest plasmons are: none under 8 eV (a zero at 0.23 eV is too damped) along a, 6.93 eV (a zero at 0.25 eV is too damped) along b and none under 8 eV (a zero at 0.78 eV is too damped) along c.", "For light polarised along b, the ε₂ of the transitions between bands is already over 1 at 0.3 eV, the lowest energy that is looked at, so no onset is given. A clear window, in which it stays under 1 just above the plasmon, is looked for only where the plasmon lies under 5 eV.", "At 633 nm, by axis, ε is −3.7 + 16i along a, −8.4 + 12i along b and 0.20 + 11i along c. Depending on the polarisation, it reflects 55% along a, 63% along b and 43% along c, a contrast of 20 points.", "Between 0.5 and 5 eV, a small sphere of it in water absorbs with its most prominent peak at 4.12 eV, where its cross-section for each volume is 105 μm² per μm³ and ε is −2.2 + 2.3i for the polarisation that absorbs most. The sphere's plasmon needs ε₁ near −3.5 and a small ε₂.", "From 0.3 eV, the lowest energy that is looked at, to 2.80 eV, ε₁ is negative for one polarisation and positive for another, and that is the widest of several such stretches. But to count as hyperbolic it has to be larger in size than ε₂ in both, and no such range is 0.05 eV wide. Within that stretch it comes nearest at 1.32 eV, where ε is 6.8 + 20i along a, −18 + 19i along b and 1.2 + 15i along c.", "The remaining notes are on the crystal's structure and ground state.", "The crystal's relaxation moved far from the starting structure."]}, "run_times": {"this_property": ["r²SCAN single point with independent-particle optics (12 atoms, 192 k-points, 96-point k-mesh for the optics, 209 bands, k·p interpolation between the k-points): 4.4 min on 4 vCPUs (Intel Xeon)."]}}